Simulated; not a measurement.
{"formula": "CrAmO3", "space_group": "Pnma", "property": "orbital make-up of the electronic states", "method": {"name": "r²SCAN+U (U = 1 eV on Cr), with Löwdin's projections of the states", "program": "our DFT code", "known_error": "In our tests on eleven compounds of Cr to Ni, VASP's U, which acts on other orbitals than our DFT code's, gave the d states 1 to 9 points more of the valence edge, in one made the lowest empty state another band's, and moved the d states' centre up by up to 0.4 eV and the anion's p down by up to 0.6 in the five where those were compared, while another choice of orbitals often changes a share by 10 to 60% of itself."}, "notes": ["Our DFT code projects the states on free atoms' orbitals, made orthogonal by Löwdin's method, and our own script averages over energy, so counts and shares are approximate.", "A shell's centre is the mean energy of the middle 80% of its filled states, over all its element's atoms, and its marks are the means around their 10% and 90% points. Its count includes its share of the bonds, so a formally empty shell has one too.", "What a shell has below the lowest energy that is counted, as in the 2s bands of N, O and F, is left out, so its count can be short.", "Energies are from the valence-band top, and states are counted down to −12 eV. A shell may have gaps between its marks, so its centre is a mean and needn't be a level. Weight in a distant band can pull a mark far out, and the centre too.", "The U lowers the filled states of the shell that it acts on and raises the empty ones, so these figures depend on its size.", "In reality the 5f states of Am are much changed by spin–orbit coupling and by correlation, which are left out, so their figures are only a rough guide.", "The shares of the highest filled and the lowest empty state are means over any states that are degenerate with them. Those within 0.3 eV can differ, since a flatter band nearby can outweigh that state.", "The rest of the states lies in shells that aren't named, such as most elements' outer s, or in no orbital, as between the atoms. Most metals' empty p shells aren't projected on, so their neighbours' counts and shares take in part of that weight.", "The d shell of Am is wide enough to take in part of the neighbours' states, so its weight in the filled states can be too high.", "The remaining notes are on the crystal's structure and ground state.", "Nearly all the compounds of Am from which the hull is built are copies of like elements' compounds, so a missing competing phase is likelier than usual.", "A partly filled 5f shell has several states in r²SCAN, and a calculation can end in one that is up to 0.1 eV per atom above the lowest, with another gap and another ranking of the magnetic orders. In our tests against measurement, r²SCAN bound trivalent americium too weakly, by about 0.8 eV for each Am atom, and tetravalent by 0.4. So it can make americium divalent where it really isn't.", "The ground state's moments on americium are the spins alone, without the orbital moments that spin–orbit coupling brings. In trivalent americium, the usual kind, the orbital moment cancels the spin, so americium may really have no moment.", "r²SCAN puts the filled 5f levels of americium too high and the empty ones too low, so the real gap may be much wider than r²SCAN's, as it was by 1.5 to 2 eV in our tests of three dioxides.", "r²SCAN+U can choose the wrong magnetic order, or give one to a crystal that really has none."], "caution": "The crystal's structure or ground state is in some doubt; see the notes after the results.", "values": {"filled_shells": {"Cr 3d": {"electrons_per_atom": 4.1, "centre_eV": -3.41, "lower_mark_eV": -6.1, "upper_mark_eV": -1.3}, "Am 6d": {"electrons_per_atom": 1.1, "centre_eV": -4.94, "lower_mark_eV": -6.6, "upper_mark_eV": -2.2}, "Am 5f": {"electrons_per_atom": 6.3, "centre_eV": -0.93, "lower_mark_eV": -2.6, "upper_mark_eV": -0.4}, "O 2p": {"electrons_per_atom": 4.9, "centre_eV": -4.45, "lower_mark_eV": -6.3, "upper_mark_eV": -2.4}}, "shares_within_0.3_eV_of_the_valence_band_top_percent": {"Am 5f": 76, "O 2p": 16, "Cr 3d": 4, "Am 6d": 2, "the rest": 2}, "shares_within_0.3_eV_of_the_conduction_band_bottom_percent": {"Am 5f": 84, "O 2p": 11, "Cr 3d": 1, "Am 6d": 1, "the rest": 2}, "shares_of_the_highest_filled_state_percent": {"Am 5f": 77, "O 2p": 21, "Am 6d": 1, "the rest": 2}, "shares_of_the_lowest_empty_state_percent": {"Am 5f": 90, "O 2p": 7, "Am 6d": 1, "the rest": 2}, "other_spins_edge_below_the_valence_band_top_eV": 1.13, "other_spins_edge_above_the_conduction_band_bottom_eV": 1.52, "top_and_bottom_have_opposite_spins": false}, "structure": {"cell": {"a": 5.451, "b": 7.746, "c": 5.413}, "sites": [["Cr", "4a", 0, 0, 0], ["Am", "4c", 0.035, 0.25, 0.4986], ["O", "4c", 0.4841, 0.25, 0.5674], ["O", "8d", 0.1948, 0.5321, 0.6945]], "relaxed_in": "r²SCAN+U (U = 1 eV on Cr)", "starting_structure": "a guess, made by putting other elements into another crystal's structure, with its cell estimated from like compounds, by learned potentials and a fit to DFT's volumes"}, "ground_state": {"method": "r²SCAN+U", "program": "our DFT code", "energy_above_hull_meV_per_atom": 0, "magnetic_order": "ferrimagnetic"}, "notes_on_the_results": {"notes": ["The remaining notes are on the crystal's structure and ground state.", "The electrons with a U may settle in several states, and this is the lowest that a search found in this cell."]}, "run_times": {"this_property": ["Our DFT code, r²SCAN+U single point with density of states (20 atoms, 144 k-points, 700-point k-mesh for the density of states, spin-polarised): 1.8 min on 16 vCPUs (Intel Xeon)."]}}